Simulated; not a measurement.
{"formula": "Cs2TiI5", "space_group": "I4mm", "property": "Bader charges", "method": {"name": "r²SCAN+U+rVV10 (U = 1.4 eV on Ti), with Bader's analysis of the density", "program": "our DFT code", "known_error": "In our tests on over 100 crystals, our DFT code's and VASP's mean charges of an element differed by 0.01 e in the median, and by about 0.3 e at most, in perchlorates, where our DFT code's match a calculation with all the electrons."}, "notes": ["Sites are numbered by element in the order of the structure's list, and are given only where an element's atoms differ by 0.05 e or more.", "A Bader charge is not an oxidation state: in a salt it's usually smaller, and in an alloy it also counts how the atoms share the space.", "Our own script averages the atoms' charges, and gives any maximum of the density on a bond between two like atoms of a non-metal or metalloid to those atoms.", "The values leave out spin–orbit coupling.", "The remaining notes are on the crystal's structure and ground state.", "In our tests on five chlorides and bromides, the gap in r²SCAN with a U was up to 1.5 eV too narrow.", "r²SCAN+U+rVV10 can choose the wrong magnetic order, or give one to a crystal that really has none.", "A U can give moments to a compound with one d electron that really has none, as it does the metal SrVO₃, and VO₂, whose ions really pair."], "structure": {"cell": {"a": 8.594, "c": 10.374}, "sites": [["Cs", "4b", 0, 0.5, 0], ["Ti", "2a", 0, 0, 0.1983], ["I", "2a", 0, 0, 0.9479], ["I", "8c", 0.2257, 0.2257, 0.2518]], "relaxed_in": "r²SCAN+U+rVV10 (U = 1.4 eV on Ti)", "starting_structure": "a calculated one from the Alexandria database"}, "values": {"mean_charges_e": {"Cs": 0.84, "Ti": 1.61, "I": -0.66}, "charges_of_unlike_sites_e": {"I1": -0.54, "I2": -0.69}, "mean_basin_volumes_Å3": {"Cs": 41.1, "Ti": 12.6, "I": 52.2}}, "ground_state": {"method": "r²SCAN+U+rVV10", "program": "our DFT code", "energy_above_hull_meV_per_atom": 61, "magnetic_order": "antiferromagnetic"}, "notes_on_the_results": {"notes": ["The basins leave out 7% of the cell, where the density is under 0.001 electrons per bohr³.", "The remaining notes are on the crystal's structure and ground state.", "The spins lie 8.0 Å or more apart and hardly couple, so they would be paramagnetic at all but the lowest temperatures."]}, "run_times": {"this_property": ["Our DFT code, r²SCAN+U+rVV10 single point with Bader charges (16 atoms, 54 k-points, spin-polarised): 79 s on 16 vCPUs (Intel Xeon)."]}}